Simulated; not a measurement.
{"formula": "Ba3SrIn", "space_group": "Pmma", "property": "relaxed structure and formation energy", "method": {"name": "r²SCAN", "program": "dft", "known_error": "On alloys and other crystals with few anions or none in our tests, it missed measured formation enthalpies by 0.05 eV per atom and volumes by 1.5% on average. Its competing phases and elements may have used any of our builds. Put on one zero, their energies agreed within 0.13 meV per atom in nine of ten, but about one magnetic run in fifty ended in another state."}, "notes": ["A learned potential took the relaxation's first steps, and DFT finished it. No distortion of lower symmetry was looked for, except any that an order of spins or orbitals brings, so the crystal may be unstable against one.", "The hull is built from a list of measured and predicted phases of these elements, in the same method. Most of those were relaxed by a learned potential and then loosely by DFT, which in a few left the potential's cell as it was.", "The states at the Fermi level are averaged over about 0.1 eV.", "A label such as Ba1 counts that element's sites, in the structure's order.", "The formation energy is relative to bcc Ba, fcc Sr (ferromagnetic in r²SCAN, unlike the real metal; the moments lower that metal by about 8 meV per Sr atom) and tetragonal In."], "caution": "Some of these results are doubtful; see the notes after them.", "values": {"formation_energy_eV_per_atom": -0.254, "energy_above_hull_meV_per_atom": 31, "cohesive_energy_eV_per_atom": 2.32, "band_gap_eV": 0.0, "states_at_fermi_level_per_eV_per_atom": 0.59, "unenhanced_sommerfeld_coefficient_mJ_per_K2_per_mol_of_atoms": 1.39, "density_g_per_cm3": 3.83, "volume_Å3_per_atom": 53.21, "magnetic_order": "antiferromagnetic", "kind_of_order_is_decided_in_this_method": true, "net_moment_μB_per_formula_unit": 0.0, "dimensions_of_bonding": 3, "is_polar": false, "nearest_neighbours_Å": {"Ba–In": 3.63, "Sr–Sr": 4.29}, "neighbours": {"Ba1": "4 In at 3.71 Å, 6 Ba (2 at 4.13 and 4 at 4.29 Å) and 2 Sr at 4.45 Å", "Ba2": "2 In at 3.63 Å (72° apart), 4 Ba (1 at 4.13 and 3 at 4.29 Å) and 4 Sr (2 at 4.40 and 2 at 4.51 Å)", "Sr": "2 Sr at 4.29 Å and 10 Ba (4 at 4.40, 2 at 4.45 and 4 at 4.51 Å)", "In": "8 Ba (4 at 3.63 and 4 at 3.71 Å) [cube]"}, "lowest_mixture_of_other_formulas": [{"formula": "Ba28In11", "space_group": "Imm2", "share_of_atoms": 0.484, "formation_energy_eV_per_atom": -0.395, "structure_is_by_analogy": true}, {"formula": "Ba13Sr2", "space_group": "P-1", "share_of_atoms": 0.291, "formation_energy_eV_per_atom": -0.022, "structure_is_from": "Alexandria"}, {"formula": "Sr28In11", "space_group": "Imm2", "share_of_atoms": 0.225, "formation_energy_eV_per_atom": -0.388, "structure_is_from": "the Materials Project"}], "energy_above_that_mixture_meV_per_atom": 31}, "structure": {"cell": {"a": 11.978, "b": 4.288, "c": 10.361}, "sites": [["Ba", "2e", 0.25, 0, 0.0439], ["Ba", "4i", 0.0463, 0, 0.7229], ["Sr", "2f", 0.25, 0.5, 0.4203], ["In", "2b", 0, 0.5, 0]], "relaxed_in": "r²SCAN", "before_relaxation": {"source": "a calculated one from the Alexandria database", "space_group": "Pmma", "cell": {"a": 11.867, "b": 4.301, "c": 10.248}, "sites": [["Ba", "2e", 0.25, 0, 0.0492], ["Ba", "4i", 0.0467, 0, 0.7183], ["Sr", "2f", 0.25, 0.5, 0.423], ["In", "2b", 0, 0.5, 0]]}}, "notes_on_the_results": {"notes": ["Another structure of this formula, one from Alexandria in space group C2/m, lies 5 meV per atom above the crystal, which counts as a tie, and has nearly the same volume.", "Only some starts reach its moments, and DFT often gives such a metal moments that the real one lacks, so this one's may not be real."]}, "run_times": {"relaxation_and_ground_state": ["The learned potential PET-MAD, first guess at the structure, which DFT may not use (10 atoms): 13 s on 4 vCPUs (AMD EPYC).", "r²SCAN single point, 6 runs (10 atoms): from 21 s (72 k-points, light settings) to 2.9 min (72 k-points, spin-polarised, light settings) on 4 vCPUs (Intel Xeon), summing to 7.6 min.", "r²SCAN single point, 3 runs (20 atoms, spin-polarised, light settings): from 24 s (32 k-points) to 52 s (36 k-points) on 16 vCPUs, summing to 2.1 min.", "r²SCAN relaxation, 6 runs: from 12 s (10 atoms, 84 k-points, 5 steps) to 80 s (10 atoms, 84 k-points, spin-polarised, 5 steps) on 16 vCPUs, summing to 4.1 min.", "r²SCAN single point with band energies (20 atoms, 96 k-points, bands at 66 k-points, spin-polarised): 6.3 min on 16 vCPUs (Intel Xeon).", "Together these used 3.9 vCPU-hours."]}}